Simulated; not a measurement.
{"formula": "BaPt2Ge2", "space_group": "I4/mmm", "property": "optical response and colour of a metal", "method": {"name": "r²SCAN", "program": "dft", "known_error": "In our tests on 21 metals, its reflectance near 633 nm missed the measured one by 4 percentage points in the median, but by 19 to 28 in copper, TiN and AuAl₂, and in an earlier test by 38 in VN."}, "notes": ["The spectrum is that of independent particles, without local fields or spin–orbit coupling. The free electrons' damping isn't calculated, but taken as 0.1 eV. The transitions between bands are smeared by 0.1 eV, and their lifetimes, which would smooth peaks and dips, are left out.", "A reflectance is a flat surface's at normal incidence, and the colour is that of its mirror reflection in daylight. They and ε are means over polarisations. The film is free-standing and has that mean ε, and the sunlight is AM1.5G. The sphere is far smaller than the wavelength, and a value for a range is a mean over photon energy.", "The lowest plasmon is taken as the first energy at which ε₁ rises through zero with an ε₂ under 2, or under 5 if that zero is sharp. The strongest peak of energy loss can lie far higher. Over 8 eV ε₁ often grazes zero, so the plasmon can be many eV wide, and another zero could have counted. Its energy hasn't been tested against measurement."], "values": {"unscreened_plasma_energy_of_free_electrons_eV": 5.31, "least_unscreened_plasma_energy_over_polarisations_eV": 2.93, "polarisation_of_plasmon_and_onset": "across c", "lowest_plasmon_eV": 12.2, "interband_onset_eV": null, "reflectance_percent": {"450 nm": 45, "550 nm": 60, "633 nm": 66, "650 nm": 66}, "permittivity_at_633_nm": {"ε1": -7.5, "ε2": 12}, "interband_ε2": {"0.5 eV": 46, "0.75 eV": 31, "1 eV": 28, "1.25 eV": 27, "1.5 eV": 25, "2 eV": 12, "3 eV": 7.4, "5 eV": 5.5}, "plasmonic_quality_−ε1/ε2_at_633_nm": 0.62, "colour_CIELAB": {"L*": 82, "a*": 0, "b*": 13, "C*": 13}, "sunlight_absorbed_by_an_opaque_piece_percent": 37, "daylight_through_a_10_nm_film_percent": 37, "width_of_hyperbolic_range_eV": 0.0, "absorption_of_a_small_sphere_in_water_um2_per_um3": {"400 to 700 nm": 27, "700 to 1350 nm": 4.8}, "mean_interband_ε2_from_800_to_2500_nm": 30}, "structure": {"cell": {"a": 4.561, "c": 10.347}, "sites": [["Ba", "2a", 0, 0, 0], ["Pt", "4e", 0, 0, 0.3563], ["Ge", "4d", 0, 0.5, 0.25]], "relaxed_in": "r²SCAN", "starting_structure": "a calculated one from the Alexandria database"}, "ground_state": {"method": "r²SCAN", "program": "dft", "energy_above_hull_meV_per_atom": 81, "magnetic_order": "none"}, "notes_on_the_results": {"notes": ["The free electrons' plasma energy is 5.31 eV (6.2 across c and 2.9 along c). The plasmon is given for light polarised across c, where the crystal conducts best. That polarisation's ε₁ first rises through zero at 3.68 eV, but with an ε₂ of 5.9 that is too damped to count as a plasmon. The lowest zero that is sharp, or has little loss, is the plasmon at 12.20 eV.", "Up to 8 eV, the mean ε₂ of the transitions between bands has a local peak of 7.8 at 6.1 eV. For light polarised across c, the ε₂ of the transitions between bands is already over 1 at 0.3 eV, the lowest energy that is looked at, so no onset is given. A clear window, in which it stays under 1 just above the plasmon, is looked for only where the plasmon lies under 5 eV.", "At 633 nm, by axis, ε is −13 + 9.5i across c and 3.7 + 17i along c. Depending on the polarisation, it reflects 75% across c and 48% along c, a contrast of 26 points by the unrounded values.", "The absorption of a small sphere of it in water has no strong, clear peak between 0.5 and 5 eV. The sphere's plasmon needs ε₁ near −3.5 and a small ε₂.", "From 6.14 eV to 8 eV, the highest that is looked at, ε₁ is negative for one polarisation and positive for another, and that is the widest of several such stretches. But to count as hyperbolic it has to be larger in size than ε₂ in both, and no such range is 0.05 eV wide. Within that stretch it comes nearest at 7.44 eV, where ε is −0.79 + 5.8i across c and 0.79 + 5.6i along c.", "The remaining notes are on the crystal's structure and ground state.", "The crystal lies 81 meV per atom above another structure of this formula, one from OQMD in space group C2/c."]}, "run_times": {"this_property": ["r²SCAN single point with independent-particle optics (5 atoms, 600 k-points, 86 bands, k·p interpolation between the k-points): 74 s on 4 vCPUs (Intel Xeon)."]}}